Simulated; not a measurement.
{"material": "amorphous Y₀.₇Mg₀.₃O₁.₃₅ on GaN", "family": "amorphous insulators on GaN and silicon carbide", "design": {"channel": "GaN", "host": "Y", "guest": "Mg", "share": 0.3, "nitrogen": 0}, "what": "one periodic stack of amorphous Y₀.₇Mg₀.₃O₁.₃₅ and GaN(0001), with two interfaces", "formula": "Ga120Mg14Y32H18N120O71", "method": "Quenched from the melt with the learned potential PET-MAD, and partly relaxed in r²SCAN with the channel's inner planes held. The barriers use this stack's line-up, HSE06 edges for the channel, and dielectric-dependent PBE0 edges for the vibrating glass. The channel is two mirrored halves, whose backs are capped with hydrogen and face each other across a gap.", "check_against_measurements": {"summary": "Barriers for holes were compared with 18 photoemission values from three groups, mostly of simple oxides on GaN. A change of insulator within one group's values was 0.63 eV off, against 1.03 eV for predicting no change, but among the metal oxides alone it was hardly better than predicting no change. Barriers for electrons failed the same check (1.6 eV off, no better than no change), and oxynitrides, the interface's own dipole and the other properties are unchecked.", "properties": {"barrier for holes": {"bar": "missed, with an error in a change of 0.63 eV, where 0.5 was allowed and predicting no change gives 1.03", "least_change_taken_as_resolved": "0.65 eV"}}, "failed": {"barrier for electrons": "an error in a change of 1.63 eV, against a bar of 0.50 and 1.60 for predicting no change"}}, "known_limit": "Against 12 measured cases on GaN and SiC, ten of this method's conduction edges were within about 0.8 eV, as often high as low. MgO's was about 3 eV too low, and that of an oxide of Al and Ti 1.5 eV too high. So a change in the barrier for electrons between insulators was no better than predicting none.", "caveats": ["By our own rule, a cell is partly crystallised if its cations' strongest Bragg peak is over half a perfect crystal's. Glassy ones have 0.15 to 0.4 of it, and some lie between.", "The hybrid's gaps of these glasses can miss those of real films by about 2 eV either way. Silica's is 9.9 eV against a measured 8.9 (Afanas'ev and Stesmans, 2000), and MgO's barriers on GaN are 2.3 eV for holes and 0.1 for electrons, against a measured 1.2 and 2.8 (Supardan and colleagues, 2019)."], "quench_ps": 13.8, "partly_crystallised": false, "strongest_bragg_peak_of_the_cations": 0.252, "barriers_ev": {"electrons": 1.238, "holes": 1.25}, "r2scan_gap_at_one_k_point_ev": 2.397, "largest_force_left_ev_angstrom": 0.092, "structure_from_learned_potential": {"lattice_angstrom": [[9.567, 5.524, 0.0], [-9.567, 5.524, 0.0], [0.0, 0.0, 46.706]], "sites_fractional": [["Ga", 0.008, 0.5051, 0.6], ["Ga", 0.1753, 0.8356, 0.5994], ["Ga", 0.01, 0.008, 0.6012], ["Ga", 0.1729, 0.339, 0.6035], ["Ga", 0.3381, 0.67, 0.6019], ["Ga", 0.3372, 0.1707, 0.6019], ["Ga", 0.5054, 0.5034, 0.6017], ["Ga", 0.6713, 0.8355, 0.6004], ["Ga", 0.5068, 0.0081, 0.6009], ["Ga", 0.6686, 0.3368, 0.6001], ["Ga", 0.837, 0.6695, 0.5981], ["Ga", 0.8416, 0.1707, 0.6008], ["N", 0.1733, 0.6686, 0.5862], ["N", 0.3394, 0.0053, 0.5868], ["N", 0.1729, 0.1745, 0.5876], ["N", 0.3378, 0.5036, 0.5882], ["N", 0.5042, 0.8378, 0.5878], ["N", 0.5024, 0.3359, 0.5871], ["N", 0.6697, 0.6698, 0.5861], ["N", 0.8399, 0.0029, 0.5875], ["N", 0.6744, 0.172, 0.5872], ["N", 0.8383, 0.5012, 0.5866], ["N", 0.0075, 0.8391, 0.587], ["N", 0.007, 0.3375, 0.5875], ["Ga", 0.1678, 0.6667, 0.5448], ["Ga", 0.3344, 0.0012, 0.5452], ["Ga", 0.1679, 0.1683, 0.5457], ["Ga", 0.3335, 0.5001, 0.546], ["Ga", 0.5001, 0.8336, 0.5456], ["Ga", 0.4999, 0.3336, 0.5454], ["Ga", 0.6661, 0.6667, 0.5448], ["Ga", 0.8343, 0.0002, 0.5454], ["Ga", 0.6676, 0.1672, 0.5453], ["Ga", 0.8339, 0.4996, 0.5448], ["Ga", 0.0013, 0.8347, 0.5451], ["Ga", 0.0014, 0.3337, 0.5455], ["N", 0.0, 0.5, 0.5314], ["N", 0.1667, 0.8333, 0.5314], ["N", 0.0, 0.0, 0.5314], ["N", 0.1667, 0.3333, 0.5314], ["N", 0.3333, 0.6667, 0.5314], ["N", 0.3333, 0.1667, 0.5314], ["N", 0.5, 0.5, 0.5314], ["N", 0.6667, 0.8333, 0.5314], ["N", 0.5, 0.0, 0.5314], ["N", 0.6667, 0.3333, 0.5314], ["N", 0.8333, 0.6667, 0.5314], ["N", 0.8333, 0.1667, 0.5314], ["Ga", 0.0, 0.5, 0.4895], ["Ga", 0.1667, 0.8333, 0.4895], ["Ga", 0.0, 0.0, 0.4895], ["Ga", 0.1667, 0.3333, 0.4895], ["Ga", 0.3333, 0.6667, 0.4895], ["Ga", 0.3333, 0.1667, 0.4895], ["Ga", 0.5, 0.5, 0.4895], ["Ga", 0.6667, 0.8333, 0.4895], ["Ga", 0.5, 0.0, 0.4895], ["Ga", 0.6667, 0.3333, 0.4895], ["Ga", 0.8333, 0.6667, 0.4895], ["Ga", 0.8333, 0.1667, 0.4895], ["N", 0.1667, 0.6667, 0.4758], ["N", 0.3333, 1.0, 0.4758], ["N", 0.1667, 0.1667, 0.4758], ["N", 0.3333, 0.5, 0.4758], ["N", 0.5, 0.8333, 0.4758], ["N", 0.5, 0.3333, 0.4758], ["N", 0.6667, 0.6667, 0.4758], ["N", 0.8333, 1.0, 0.4758], ["N", 0.6667, 0.1667, 0.4758], ["N", 0.8333, 0.5, 0.4758], ["N", 0.0, 0.8333, 0.4758], ["N", 1.0, 0.3333, 0.4758], ["Ga", 0.1667, 0.6667, 0.4339], ["Ga", 0.3333, 1.0, 0.4339], ["Ga", 0.1667, 0.1667, 0.4339], ["Ga", 0.3333, 0.5, 0.4339], ["Ga", 0.5, 0.8333, 0.4339], ["Ga", 0.5, 0.3333, 0.4339], ["Ga", 0.6667, 0.6667, 0.4339], ["Ga", 0.8333, 1.0, 0.4339], ["Ga", 0.6667, 0.1667, 0.4339], ["Ga", 0.8333, 0.5, 0.4339], ["Ga", 0.0, 0.8333, 0.4339], ["Ga", 1.0, 0.3333, 0.4339], ["N", 0.0, 0.5, 0.4202], ["N", 0.1667, 0.8333, 0.4202], ["N", 0.0, 0.0, 0.4202], ["N", 0.1667, 0.3333, 0.4202], ["N", 0.3333, 0.6667, 0.4202], ["N", 0.3333, 0.1667, 0.4202], ["N", 0.5, 0.5, 0.4202], ["N", 0.6667, 0.8333, 0.4202], ["N", 0.5, 0.0, 0.4202], ["N", 0.6667, 0.3333, 0.4202], ["N", 0.8333, 0.6667, 0.4202], ["N", 0.8333, 0.1667, 0.4202], ["Ga", 0.0, 0.5, 0.3783], ["Ga", 0.1667, 0.8333, 0.3783], ["Ga", 0.0, 0.0, 0.3783], ["Ga", 0.1667, 0.3333, 0.3783], ["Ga", 0.3333, 0.6667, 0.3783], ["Ga", 0.3333, 0.1667, 0.3783], ["Ga", 0.5, 0.5, 0.3783], ["Ga", 0.6667, 0.8333, 0.3783], ["Ga", 0.5, 0.0, 0.3783], ["Ga", 0.6667, 0.3333, 0.3783], ["Ga", 0.8333, 0.6667, 0.3783], ["Ga", 0.8333, 0.1667, 0.3783], ["N", 0.1667, 0.6667, 0.3646], ["N", 0.3333, 1.0, 0.3646], ["N", 0.1667, 0.1667, 0.3646], ["N", 0.3333, 0.5, 0.3646], ["N", 0.5, 0.8333, 0.3646], ["N", 0.5, 0.3333, 0.3646], ["N", 0.6667, 0.6667, 0.3646], ["N", 0.8333, 1.0, 0.3646], ["N", 0.6667, 0.1667, 0.3646], ["N", 0.8333, 0.5, 0.3646], ["N", 0.0, 0.8333, 0.3646], ["N", 1.0, 0.3333, 0.3646], ["H", 0.3333, 1.0, 0.3428], ["H", 0.1667, 0.1667, 0.3428], ["H", 0.3333, 0.5, 0.3428], ["H", 0.5, 0.8333, 0.3428], ["H", 0.6667, 0.6667, 0.3428], ["H", 0.6667, 0.1667, 0.3428], ["H", 0.8333, 0.5, 0.3428], ["H", 0.0, 0.8333, 0.3428], ["H", 1.0, 0.3333, 0.3428], ["Ga", 0.0075, 0.504, 0.9993], ["Ga", 0.1674, 0.8368, 0.0011], ["Ga", 0.0002, 0.0003, 0.9974], ["Ga", 0.1697, 0.336, 0.9977], ["Ga", 0.3354, 0.6684, 0.0018], ["Ga", 0.3379, 0.1666, 0.0004], ["Ga", 0.5006, 0.4967, 0.0002], ["Ga", 0.6659, 0.8353, 0.0003], ["Ga", 0.4993, 0.9989, 0.9989], ["Ga", 0.6693, 0.3354, 0.0073], ["Ga", 0.8369, 0.6721, 0.9985], ["Ga", 0.837, 0.1708, 0.9981], ["N", 0.1672, 0.6695, 0.0145], ["N", 0.3362, 0.0016, 0.0143], ["N", 0.1691, 0.1677, 0.012], ["N", 0.3352, 0.4982, 0.0137], ["N", 0.5024, 0.8367, 0.0145], ["N", 0.5012, 0.3318, 0.0152], ["N", 0.6677, 0.6675, 0.013], ["N", 0.835, 0.0031, 0.0127], ["N", 0.6681, 0.1667, 0.0132], ["N", 0.8375, 0.5037, 0.0128], ["N", 0.9991, 0.8366, 0.0138], ["N", 0.0034, 0.3355, 0.0129], ["Ga", 0.1667, 0.6672, 0.0559], ["Ga", 0.3339, 0.0001, 0.0557], ["Ga", 0.1663, 0.1667, 0.0546], ["Ga", 0.333, 0.499, 0.0554], ["Ga", 0.5005, 0.8338, 0.0558], ["Ga", 0.4985, 0.333, 0.0569], ["Ga", 0.6671, 0.6672, 0.0551], ["Ga", 0.8342, 0.0004, 0.0548], ["Ga", 0.6668, 0.1642, 0.0559], ["Ga", 0.8361, 0.5028, 0.056], ["Ga", 0.9999, 0.8346, 0.0553], ["Ga", 0.0008, 0.3334, 0.0549], ["N", 0.0, 0.5, 0.0693], ["N", 0.1667, 0.8333, 0.0693], ["N", 0.0, 0.0, 0.0693], ["N", 0.1667, 0.3333, 0.0693], ["N", 0.3333, 0.6667, 0.0693], ["N", 0.3333, 0.1667, 0.0693], ["N", 0.5, 0.5, 0.0693], ["N", 0.6667, 0.8333, 0.0693], ["N", 0.5, 0.0, 0.0693], ["N", 0.6667, 0.3333, 0.0693], ["N", 0.8333, 0.6667, 0.0693], ["N", 0.8333, 0.1667, 0.0693], ["Ga", 0.0, 0.5, 0.1112], ["Ga", 0.1667, 0.8333, 0.1112], ["Ga", 0.0, 0.0, 0.1112], ["Ga", 0.1667, 0.3333, 0.1112], ["Ga", 0.3333, 0.6667, 0.1112], ["Ga", 0.3333, 0.1667, 0.1112], ["Ga", 0.5, 0.5, 0.1112], ["Ga", 0.6667, 0.8333, 0.1112], ["Ga", 0.5, 0.0, 0.1112], ["Ga", 0.6667, 0.3333, 0.1112], ["Ga", 0.8333, 0.6667, 0.1112], ["Ga", 0.8333, 0.1667, 0.1112], ["N", 0.1667, 0.6667, 0.1249], ["N", 0.3333, 1.0, 0.1249], ["N", 0.1667, 0.1667, 0.1249], ["N", 0.3333, 0.5, 0.1249], ["N", 0.5, 0.8333, 0.1249], ["N", 0.5, 0.3333, 0.1249], ["N", 0.6667, 0.6667, 0.1249], ["N", 0.8333, 1.0, 0.1249], ["N", 0.6667, 0.1667, 0.1249], ["N", 0.8333, 0.5, 0.1249], ["N", 0.0, 0.8333, 0.1249], ["N", 1.0, 0.3333, 0.1249], ["Ga", 0.1667, 0.6667, 0.1668], ["Ga", 0.3333, 1.0, 0.1668], ["Ga", 0.1667, 0.1667, 0.1668], ["Ga", 0.3333, 0.5, 0.1668], ["Ga", 0.5, 0.8333, 0.1668], ["Ga", 0.5, 0.3333, 0.1668], ["Ga", 0.6667, 0.6667, 0.1668], ["Ga", 0.8333, 1.0, 0.1668], ["Ga", 0.6667, 0.1667, 0.1668], ["Ga", 0.8333, 0.5, 0.1668], ["Ga", 0.0, 0.8333, 0.1668], ["Ga", 1.0, 0.3333, 0.1668], ["N", 0.0, 0.5, 0.1805], ["N", 0.1667, 0.8333, 0.1805], ["N", 0.0, 0.0, 0.1805], ["N", 0.1667, 0.3333, 0.1805], ["N", 0.3333, 0.6667, 0.1805], ["N", 0.3333, 0.1667, 0.1805], ["N", 0.5, 0.5, 0.1805], ["N", 0.6667, 0.8333, 0.1805], ["N", 0.5, 0.0, 0.1805], ["N", 0.6667, 0.3333, 0.1805], ["N", 0.8333, 0.6667, 0.1805], ["N", 0.8333, 0.1667, 0.1805], ["Ga", 0.0, 0.5, 0.2224], ["Ga", 0.1667, 0.8333, 0.2224], ["Ga", 0.0, 0.0, 0.2224], ["Ga", 0.1667, 0.3333, 0.2224], ["Ga", 0.3333, 0.6667, 0.2224], ["Ga", 0.3333, 0.1667, 0.2224], ["Ga", 0.5, 0.5, 0.2224], ["Ga", 0.6667, 0.8333, 0.2224], ["Ga", 0.5, 0.0, 0.2224], ["Ga", 0.6667, 0.3333, 0.2224], ["Ga", 0.8333, 0.6667, 0.2224], ["Ga", 0.8333, 0.1667, 0.2224], ["N", 0.1667, 0.6667, 0.2361], ["N", 0.3333, 1.0, 0.2361], ["N", 0.1667, 0.1667, 0.2361], ["N", 0.3333, 0.5, 0.2361], ["N", 0.5, 0.8333, 0.2361], ["N", 0.5, 0.3333, 0.2361], ["N", 0.6667, 0.6667, 0.2361], ["N", 0.8333, 1.0, 0.2361], ["N", 0.6667, 0.1667, 0.2361], ["N", 0.8333, 0.5, 0.2361], ["N", 0.0, 0.8333, 0.2361], ["N", 1.0, 0.3333, 0.2361], ["H", 0.3333, 1.0, 0.258], ["H", 0.1667, 0.1667, 0.258], ["H", 0.3333, 0.5, 0.258], ["H", 0.5, 0.8333, 0.258], ["H", 0.6667, 0.6667, 0.258], ["H", 0.6667, 0.1667, 0.258], ["H", 0.8333, 0.5, 0.258], ["H", 0.0, 0.8333, 0.258], ["H", 1.0, 0.3333, 0.258], ["O", 0.331, 0.9836, 0.6907], ["Y", 0.8595, 0.8373, 0.6639], ["O", 0.7769, 0.387, 0.7466], ["O", 0.6639, 0.8379, 0.9601], ["O", 0.5009, 0.8452, 0.6875], ["O", 0.4406, 0.659, 0.802], ["O", 0.3655, 0.3201, 0.9049], ["O", 0.0208, 0.5177, 0.6404], ["O", 0.5473, 0.3777, 0.6972], ["O", 0.6766, 0.1724, 0.6956], ["O", 0.0404, 0.8349, 0.6818], ["O", 0.6978, 0.61, 0.8945], ["O", 0.8805, 0.4816, 0.8407], ["Mg", 0.5145, 0.3257, 0.9362], ["Y", 0.4726, 0.5357, 0.8772], ["Y", 0.8064, 0.4522, 0.8867], ["O", 0.8263, 0.7876, 0.8364], ["O", 0.1732, 0.2078, 0.7129], ["Y", 0.1812, 0.5062, 0.6712], ["O", 0.4968, 0.0597, 0.7662], ["O", 0.9901, 0.447, 0.9024], ["Y", 0.2113, 0.523, 0.9313], ["O", 0.1777, 0.3398, 0.9576], ["O", 0.8307, 0.1755, 0.9589], ["Y", 0.0464, 0.1786, 0.6754], ["Y", 0.399, 0.6511, 0.7539], ["Y", 0.4921, 0.1919, 0.6707], ["Y", 0.9686, 0.0163, 0.8209], ["Y", 0.684, 0.0104, 0.6667], ["O", 0.7655, 0.9457, 0.904], ["O", 0.9635, 0.6427, 0.7883], ["Mg", 0.8247, 0.0104, 0.9437], ["Mg", 0.5969, 0.2634, 0.7646], ["O", 0.2735, 0.4971, 0.8564], ["Mg", 0.9816, 0.8276, 0.7746], ["O", 0.6796, 0.8389, 0.6403], ["O", 0.6967, 0.2525, 0.7995], ["Y", 0.468, 0.9535, 0.7248], ["O", 0.4765, 0.9365, 0.8924], ["Mg", 0.3622, 0.8558, 0.6589], ["O", 0.8866, 0.9542, 0.7725], ["Y", 0.6522, 0.6505, 0.939], ["O", 0.0149, 0.5088, 0.9596], ["Mg", 0.3634, 0.6895, 0.8388], ["O", 0.6981, 0.6797, 0.6904], ["O", 0.523, 0.515, 0.6404], ["Y", 0.3875, 0.378, 0.7277], ["Y", 0.7438, 0.5395, 0.7231], ["O", 0.3363, 0.667, 0.9636], ["Y", 0.0747, 0.1727, 0.7558], ["O", 0.684, 0.2273, 0.8698], ["Y", 0.8659, 0.8346, 0.8817], ["Y", 0.8405, 0.3497, 0.6633], ["O", 0.8533, 0.5304, 0.6848], ["Y", 0.9983, 0.7102, 0.832], ["O", 0.5264, 0.4701, 0.9625], ["O", 0.0455, 0.0534, 0.8656], ["O", 0.1555, 0.9866, 0.7539], ["O", 0.9966, 0.0201, 0.9576], ["Mg", 0.3272, 0.993, 0.9432], ["Y", 0.2984, 0.0748, 0.7897], ["O", 0.1652, 0.1851, 0.8005], ["O", 0.3295, 0.1551, 0.6411], ["Y", 0.5868, 0.2705, 0.8358], ["Mg", 0.0841, 0.4869, 0.8533], ["O", 0.0916, 0.9147, 0.8107], ["Mg", 0.186, 0.9813, 0.658], ["O", 0.547, 0.7601, 0.8577], ["O", 0.5164, 0.022, 0.6407], ["O", 0.1688, 0.3476, 0.6436], ["O", 0.3393, 0.6747, 0.6424], ["Y", 0.2785, 0.4129, 0.8096], ["O", 0.4855, 0.9909, 0.9599], ["Y", 0.5081, 0.6564, 0.6701], ["O", 0.8474, 0.6829, 0.959], ["Y", 0.1904, 0.1701, 0.9362], ["O", 0.5748, 0.6069, 0.7427], ["O", 0.7383, 0.9903, 0.8235], ["O", 0.0322, 0.0206, 0.6414], ["O", 0.1606, 0.8579, 0.9625], ["Y", 0.4805, 0.8283, 0.9324], ["Mg", 0.8422, 0.2781, 0.7248], ["Y", 0.0271, 0.6907, 0.9352], ["O", 0.6622, 0.3404, 0.6403], ["O", 0.2394, 0.7368, 0.9178], ["Mg", 0.6435, 0.7747, 0.8225], ["O", 0.8922, 0.2122, 0.7593], ["Mg", 0.8626, 0.3417, 0.9392], ["O", 0.4463, 0.6209, 0.9171], ["Y", 0.7513, 0.83, 0.733], ["O", 0.1864, 0.8236, 0.6387], ["O", 0.9903, 0.3379, 0.6937], ["Y", 0.2792, 0.1731, 0.8675], ["Y", 0.9139, 0.4267, 0.7916], ["O", 0.8478, 0.9925, 0.6944], ["O", 0.4512, 0.3718, 0.8434], ["O", 0.0788, 0.4109, 0.8137], ["Y", 0.6644, 0.0081, 0.8703], ["O", 0.8393, 0.6645, 0.6371], ["O", 0.4327, 0.2805, 0.7667], ["Y", 0.2628, 0.8625, 0.8809], ["O", 0.9982, 0.7364, 0.8872], ["O", 0.2801, 0.7621, 0.7355], ["Mg", 0.6782, 0.5125, 0.6606], ["O", 0.253, 0.0313, 0.9061], ["Y", 0.1315, 0.8384, 0.7223], ["Mg", 0.0008, 0.6737, 0.6564], ["O", 0.5955, 0.8813, 0.7498], ["O", 0.3434, 0.5325, 0.7012], ["O", 0.1955, 0.7064, 0.8459], ["O", 0.8528, 0.176, 0.6407], ["O", 0.9033, 0.7493, 0.7367], ["O", 0.3772, 0.0854, 0.8386], ["Y", 0.6993, 0.0566, 0.7821], ["O", 0.3582, 0.1724, 0.9602], ["O", 0.7084, 0.3739, 0.9286], ["O", 0.2591, 0.42, 0.7614]]}, "structure_after_r2scan": {"lattice_angstrom": [[9.567, 5.524, 0.0], [-9.567, 5.524, 0.0], [0.0, 0.0, 46.706]], "sites_fractional": [["Ga", 0.0034, 0.501, 0.6001], ["Ga", 0.1703, 0.8313, 0.5995], ["Ga", 0.005, 0.0035, 0.6013], ["Ga", 0.1682, 0.3346, 0.6036], ["Ga", 0.3329, 0.6653, 0.602], ["Ga", 0.3323, 0.1661, 0.6019], ["Ga", 0.5007, 0.4993, 0.6015], ["Ga", 0.666, 0.8311, 0.6005], ["Ga", 0.5017, 0.0034, 0.6009], ["Ga", 0.6637, 0.3327, 0.6002], ["Ga", 0.8323, 0.6653, 0.5981], ["Ga", 0.8369, 0.1661, 0.601], ["N", 0.1688, 0.6647, 0.5863], ["N", 0.3349, 0.0011, 0.5868], ["N", 0.1684, 0.1705, 0.5878], ["N", 0.3331, 0.4996, 0.5882], ["N", 0.4994, 0.8335, 0.5878], ["N", 0.4979, 0.3318, 0.587], ["N", 0.6657, 0.6662, 0.5861], ["N", 0.8353, 0.999, 0.5876], ["N", 0.6701, 0.1681, 0.5874], ["N", 0.8341, 0.4974, 0.5867], ["N", 0.003, 0.8353, 0.5871], ["N", 0.0025, 0.3334, 0.5877], ["Ga", 0.1673, 0.6663, 0.5449], ["Ga", 0.3339, 0.0007, 0.5453], ["Ga", 0.1672, 0.1679, 0.5458], ["Ga", 0.3328, 0.4996, 0.546], ["Ga", 0.4994, 0.8331, 0.5457], ["Ga", 0.4992, 0.333, 0.5454], ["Ga", 0.6658, 0.6664, 0.5448], ["Ga", 0.8337, 0.9998, 0.5455], ["Ga", 0.6672, 0.1668, 0.5454], ["Ga", 0.8334, 0.4991, 0.5449], ["Ga", 0.0008, 0.8343, 0.5452], ["Ga", 0.0009, 0.3333, 0.5457], ["N", 0.0, 0.5, 0.5314], ["N", 0.1667, 0.8333, 0.5314], ["N", 0.0, 0.0, 0.5314], ["N", 0.1667, 0.3333, 0.5314], ["N", 0.3333, 0.6667, 0.5314], ["N", 0.3333, 0.1667, 0.5314], ["N", 0.5, 0.5, 0.5314], ["N", 0.6667, 0.8333, 0.5314], ["N", 0.5, 0.0, 0.5314], ["N", 0.6667, 0.3333, 0.5314], ["N", 0.8333, 0.6667, 0.5314], ["N", 0.8333, 0.1667, 0.5314], ["Ga", 0.0, 0.5, 0.4895], ["Ga", 0.1667, 0.8333, 0.4895], ["Ga", 0.0, 0.0, 0.4895], ["Ga", 0.1667, 0.3333, 0.4895], ["Ga", 0.3333, 0.6667, 0.4895], ["Ga", 0.3333, 0.1667, 0.4895], ["Ga", 0.5, 0.5, 0.4895], ["Ga", 0.6667, 0.8333, 0.4895], ["Ga", 0.5, 0.0, 0.4895], ["Ga", 0.6667, 0.3333, 0.4895], ["Ga", 0.8333, 0.6667, 0.4895], ["Ga", 0.8333, 0.1667, 0.4895], ["N", 0.1667, 0.6667, 0.4758], ["N", 0.3333, 1.0, 0.4758], ["N", 0.1667, 0.1667, 0.4758], ["N", 0.3333, 0.5, 0.4758], ["N", 0.5, 0.8333, 0.4758], ["N", 0.5, 0.3333, 0.4758], ["N", 0.6667, 0.6667, 0.4758], ["N", 0.8333, 1.0, 0.4758], ["N", 0.6667, 0.1667, 0.4758], ["N", 0.8333, 0.5, 0.4758], ["N", 0.0, 0.8333, 0.4758], ["N", 1.0, 0.3333, 0.4758], ["Ga", 0.1667, 0.6667, 0.4339], ["Ga", 0.3333, 1.0, 0.4339], ["Ga", 0.1667, 0.1667, 0.4339], ["Ga", 0.3333, 0.5, 0.4339], ["Ga", 0.5, 0.8333, 0.4339], ["Ga", 0.5, 0.3333, 0.4339], ["Ga", 0.6667, 0.6667, 0.4339], ["Ga", 0.8333, 1.0, 0.4339], ["Ga", 0.6667, 0.1667, 0.4339], ["Ga", 0.8333, 0.5, 0.4339], ["Ga", 0.0, 0.8333, 0.4339], ["Ga", 1.0, 0.3333, 0.4339], ["N", 0.0, 0.5, 0.4202], ["N", 0.1667, 0.8333, 0.4202], ["N", 0.0, 0.0, 0.4202], ["N", 0.1667, 0.3333, 0.4202], ["N", 0.3333, 0.6667, 0.4202], ["N", 0.3333, 0.1667, 0.4202], ["N", 0.5, 0.5, 0.4202], ["N", 0.6667, 0.8333, 0.4202], ["N", 0.5, 0.0, 0.4202], ["N", 0.6667, 0.3333, 0.4202], ["N", 0.8333, 0.6667, 0.4202], ["N", 0.8333, 0.1667, 0.4202], ["Ga", 0.0, 0.5, 0.3783], ["Ga", 0.1667, 0.8333, 0.3783], ["Ga", 0.0, 0.0, 0.3783], ["Ga", 0.1667, 0.3333, 0.3783], ["Ga", 0.3333, 0.6667, 0.3783], ["Ga", 0.3333, 0.1667, 0.3783], ["Ga", 0.5, 0.5, 0.3783], ["Ga", 0.6667, 0.8333, 0.3783], ["Ga", 0.5, 0.0, 0.3783], ["Ga", 0.6667, 0.3333, 0.3783], ["Ga", 0.8333, 0.6667, 0.3783], ["Ga", 0.8333, 0.1667, 0.3783], ["N", 0.1667, 0.6667, 0.3646], ["N", 0.3333, 1.0, 0.3646], ["N", 0.1667, 0.1667, 0.3646], ["N", 0.3333, 0.5, 0.3646], ["N", 0.5, 0.8333, 0.3646], ["N", 0.5, 0.3333, 0.3646], ["N", 0.6667, 0.6667, 0.3646], ["N", 0.8333, 1.0, 0.3646], ["N", 0.6667, 0.1667, 0.3646], ["N", 0.8333, 0.5, 0.3646], ["N", 0.0, 0.8333, 0.3646], ["N", 1.0, 0.3333, 0.3646], ["H", 0.3333, 1.0, 0.3428], ["H", 0.1667, 0.1667, 0.3428], ["H", 0.3333, 0.5, 0.3428], ["H", 0.5, 0.8333, 0.3428], ["H", 0.6667, 0.6667, 0.3428], ["H", 0.6667, 0.1667, 0.3428], ["H", 0.8333, 0.5, 0.3428], ["H", 0.0, 0.8333, 0.3428], ["H", 1.0, 0.3333, 0.3428], ["Ga", 0.0033, 0.5021, 0.9994], ["Ga", 0.1624, 0.8336, 0.0009], ["Ga", 0.9949, 0.9973, 0.9976], ["Ga", 0.1654, 0.3339, 0.9976], ["Ga", 0.331, 0.6661, 0.0014], ["Ga", 0.3333, 0.1634, 0.0003], ["Ga", 0.4963, 0.4941, 0.0001], ["Ga", 0.6605, 0.8318, 0.0003], ["Ga", 0.4944, 0.9958, 0.9983], ["Ga", 0.6658, 0.3334, 0.0065], ["Ga", 0.8324, 0.6699, 0.998], ["Ga", 0.8329, 0.168, 0.9982], ["N", 0.1637, 0.6675, 0.0145], ["N", 0.3319, 0.9988, 0.0142], ["N", 0.1652, 0.1655, 0.012], ["N", 0.3315, 0.4965, 0.0136], ["N", 0.4978, 0.8342, 0.0144], ["N", 0.4975, 0.3293, 0.0149], ["N", 0.6637, 0.6647, 0.013], ["N", 0.8302, 0.0002, 0.0128], ["N", 0.6639, 0.1643, 0.0129], ["N", 0.8337, 0.5022, 0.0129], ["N", 0.9945, 0.834, 0.0138], ["N", 0.9995, 0.3334, 0.0129], ["Ga", 0.1664, 0.6671, 0.0557], ["Ga", 0.3334, 0.9997, 0.0555], ["Ga", 0.1656, 0.1664, 0.0545], ["Ga", 0.3325, 0.499, 0.0552], ["Ga", 0.4998, 0.8336, 0.0556], ["Ga", 0.4981, 0.3327, 0.0566], ["Ga", 0.6666, 0.6668, 0.055], ["Ga", 0.8334, 0.0, 0.0548], ["Ga", 0.6662, 0.1642, 0.0556], ["Ga", 0.8355, 0.5026, 0.0557], ["Ga", 0.9991, 0.834, 0.0552], ["Ga", 0.0004, 0.3333, 0.0548], ["N", 0.0, 0.5, 0.0693], ["N", 0.1667, 0.8333, 0.0693], ["N", 0.0, 0.0, 0.0693], ["N", 0.1667, 0.3333, 0.0693], ["N", 0.3333, 0.6667, 0.0693], ["N", 0.3333, 0.1667, 0.0693], ["N", 0.5, 0.5, 0.0693], ["N", 0.6667, 0.8333, 0.0693], ["N", 0.5, 0.0, 0.0693], ["N", 0.6667, 0.3333, 0.0693], ["N", 0.8333, 0.6667, 0.0693], ["N", 0.8333, 0.1667, 0.0693], ["Ga", 0.0, 0.5, 0.1112], ["Ga", 0.1667, 0.8333, 0.1112], ["Ga", 0.0, 0.0, 0.1112], ["Ga", 0.1667, 0.3333, 0.1112], ["Ga", 0.3333, 0.6667, 0.1112], ["Ga", 0.3333, 0.1667, 0.1112], ["Ga", 0.5, 0.5, 0.1112], ["Ga", 0.6667, 0.8333, 0.1112], ["Ga", 0.5, 0.0, 0.1112], ["Ga", 0.6667, 0.3333, 0.1112], ["Ga", 0.8333, 0.6667, 0.1112], ["Ga", 0.8333, 0.1667, 0.1112], ["N", 0.1667, 0.6667, 0.1249], ["N", 0.3333, 1.0, 0.1249], ["N", 0.1667, 0.1667, 0.1249], ["N", 0.3333, 0.5, 0.1249], ["N", 0.5, 0.8333, 0.1249], ["N", 0.5, 0.3333, 0.1249], ["N", 0.6667, 0.6667, 0.1249], ["N", 0.8333, 1.0, 0.1249], ["N", 0.6667, 0.1667, 0.1249], ["N", 0.8333, 0.5, 0.1249], ["N", 0.0, 0.8333, 0.1249], ["N", 1.0, 0.3333, 0.1249], ["Ga", 0.1667, 0.6667, 0.1668], ["Ga", 0.3333, 1.0, 0.1668], ["Ga", 0.1667, 0.1667, 0.1668], ["Ga", 0.3333, 0.5, 0.1668], ["Ga", 0.5, 0.8333, 0.1668], ["Ga", 0.5, 0.3333, 0.1668], ["Ga", 0.6667, 0.6667, 0.1668], ["Ga", 0.8333, 1.0, 0.1668], ["Ga", 0.6667, 0.1667, 0.1668], ["Ga", 0.8333, 0.5, 0.1668], ["Ga", 0.0, 0.8333, 0.1668], ["Ga", 1.0, 0.3333, 0.1668], ["N", 0.0, 0.5, 0.1805], ["N", 0.1667, 0.8333, 0.1805], ["N", 0.0, 0.0, 0.1805], ["N", 0.1667, 0.3333, 0.1805], ["N", 0.3333, 0.6667, 0.1805], ["N", 0.3333, 0.1667, 0.1805], ["N", 0.5, 0.5, 0.1805], ["N", 0.6667, 0.8333, 0.1805], ["N", 0.5, 0.0, 0.1805], ["N", 0.6667, 0.3333, 0.1805], ["N", 0.8333, 0.6667, 0.1805], ["N", 0.8333, 0.1667, 0.1805], ["Ga", 0.0, 0.5, 0.2224], ["Ga", 0.1667, 0.8333, 0.2224], ["Ga", 0.0, 0.0, 0.2224], ["Ga", 0.1667, 0.3333, 0.2224], ["Ga", 0.3333, 0.6667, 0.2224], ["Ga", 0.3333, 0.1667, 0.2224], ["Ga", 0.5, 0.5, 0.2224], ["Ga", 0.6667, 0.8333, 0.2224], ["Ga", 0.5, 0.0, 0.2224], ["Ga", 0.6667, 0.3333, 0.2224], ["Ga", 0.8333, 0.6667, 0.2224], ["Ga", 0.8333, 0.1667, 0.2224], ["N", 0.1667, 0.6667, 0.2361], ["N", 0.3333, 1.0, 0.2361], ["N", 0.1667, 0.1667, 0.2361], ["N", 0.3333, 0.5, 0.2361], ["N", 0.5, 0.8333, 0.2361], ["N", 0.5, 0.3333, 0.2361], ["N", 0.6667, 0.6667, 0.2361], ["N", 0.8333, 1.0, 0.2361], ["N", 0.6667, 0.1667, 0.2361], ["N", 0.8333, 0.5, 0.2361], ["N", 0.0, 0.8333, 0.2361], ["N", 1.0, 0.3333, 0.2361], ["H", 0.3333, 1.0, 0.258], ["H", 0.1667, 0.1667, 0.258], ["H", 0.3333, 0.5, 0.258], ["H", 0.5, 0.8333, 0.258], ["H", 0.6667, 0.6667, 0.258], ["H", 0.6667, 0.1667, 0.258], ["H", 0.8333, 0.5, 0.258], ["H", 0.0, 0.8333, 0.258], ["H", 1.0, 0.3333, 0.258], ["O", 0.3184, 0.9733, 0.6906], ["Y", 0.8467, 0.8278, 0.6641], ["O", 0.7546, 0.371, 0.7473], ["O", 0.6512, 0.8296, 0.9604], ["O", 0.4883, 0.8347, 0.6877], ["O", 0.4211, 0.6407, 0.8017], ["O", 0.3449, 0.3082, 0.9048], ["O", 0.0102, 0.5093, 0.6406], ["O", 0.5311, 0.3653, 0.6973], ["O", 0.6643, 0.1638, 0.6952], ["O", 0.0271, 0.8256, 0.6819], ["O", 0.6775, 0.5919, 0.8941], ["O", 0.8754, 0.4693, 0.8415], ["Mg", 0.5011, 0.319, 0.9362], ["Y", 0.4527, 0.5191, 0.877], ["Y", 0.7904, 0.4378, 0.8865], ["O", 0.8049, 0.7705, 0.8356], ["O", 0.1551, 0.1938, 0.7127], ["Y", 0.1686, 0.4962, 0.6716], ["O", 0.4743, 0.0425, 0.7663], ["O", 0.9751, 0.4387, 0.9038], ["Y", 0.1978, 0.5158, 0.9311], ["O", 0.1685, 0.3346, 0.9578], ["O", 0.8232, 0.17, 0.959], ["Y", 0.0309, 0.1682, 0.675], ["Y", 0.3796, 0.6337, 0.7532], ["Y", 0.4813, 0.1816, 0.6707], ["Y", 0.9459, 0.0003, 0.8201], ["Y", 0.6715, 0.0006, 0.6671], ["O", 0.744, 0.9273, 0.9045], ["O", 0.9387, 0.6252, 0.7887], ["Mg", 0.8111, 0.0012, 0.9438], ["Mg", 0.5745, 0.2469, 0.7654], ["O", 0.2542, 0.4808, 0.8557], ["Mg", 0.9578, 0.8098, 0.7747], ["O", 0.6681, 0.8303, 0.6404], ["O", 0.6714, 0.2347, 0.8007], ["Y", 0.4467, 0.9367, 0.7249], ["O", 0.4632, 0.9293, 0.8918], ["Mg", 0.3501, 0.8466, 0.6589], ["O", 0.8641, 0.9382, 0.7726], ["Y", 0.6399, 0.6443, 0.9381], ["O", 0.0047, 0.5054, 0.9598], ["Mg", 0.3454, 0.6734, 0.8385], ["O", 0.6846, 0.6683, 0.6902], ["O", 0.5133, 0.5079, 0.6401], ["Y", 0.3688, 0.3622, 0.7274], ["Y", 0.7242, 0.5242, 0.7234], ["O", 0.324, 0.6609, 0.9633], ["Y", 0.0537, 0.1604, 0.7552], ["O", 0.6685, 0.2141, 0.8698], ["Y", 0.8441, 0.8178, 0.8806], ["Y", 0.8297, 0.3411, 0.6633], ["O", 0.8429, 0.5208, 0.6856], ["Y", 0.9818, 0.6968, 0.8321], ["O", 0.5153, 0.4652, 0.9622], ["O", 0.0194, 0.0365, 0.865], ["O", 0.134, 0.9686, 0.7538], ["O", 0.9843, 0.0127, 0.958], ["Mg", 0.3141, 0.9825, 0.9425], ["Y", 0.2735, 0.0578, 0.7893], ["O", 0.1428, 0.1681, 0.7999], ["O", 0.3199, 0.1449, 0.6409], ["Y", 0.556, 0.2433, 0.837], ["Mg", 0.0669, 0.4747, 0.8519], ["O", 0.0708, 0.8994, 0.8105], ["Mg", 0.1751, 0.9724, 0.6585], ["O", 0.529, 0.7445, 0.8575], ["O", 0.5061, 0.0123, 0.6407], ["O", 0.1581, 0.3394, 0.6437], ["O", 0.3283, 0.665, 0.6425], ["Y", 0.2584, 0.3962, 0.8087], ["O", 0.4737, 0.9819, 0.9595], ["Y", 0.4949, 0.6459, 0.6702], ["O", 0.8354, 0.6756, 0.9585], ["Y", 0.1775, 0.1617, 0.9365], ["O", 0.5566, 0.5909, 0.7425], ["O", 0.7166, 0.9739, 0.8233], ["O", 0.0205, 0.011, 0.6415], ["O", 0.1491, 0.8497, 0.9626], ["Y", 0.4673, 0.8194, 0.9314], ["Mg", 0.8248, 0.2676, 0.7247], ["Y", 0.0159, 0.6851, 0.9343], ["O", 0.6521, 0.3326, 0.6403], ["O", 0.2282, 0.7331, 0.9174], ["Mg", 0.6229, 0.7583, 0.8218], ["O", 0.8694, 0.1958, 0.7591], ["Mg", 0.8517, 0.3365, 0.9398], ["O", 0.4305, 0.6103, 0.9167], ["Y", 0.7316, 0.8151, 0.7327], ["O", 0.1754, 0.8156, 0.6388], ["O", 0.9769, 0.3276, 0.694], ["Y", 0.2518, 0.1574, 0.8679], ["Y", 0.8903, 0.4098, 0.7922], ["O", 0.8331, 0.9811, 0.6946], ["O", 0.4256, 0.3484, 0.8437], ["O", 0.0592, 0.3941, 0.8125], ["Y", 0.6499, 0.9942, 0.8699], ["O", 0.8294, 0.6564, 0.6372], ["O", 0.4094, 0.2633, 0.7666], ["Y", 0.2515, 0.858, 0.8794], ["O", 0.9801, 0.7255, 0.8863], ["O", 0.2581, 0.7438, 0.7344], ["Mg", 0.667, 0.5041, 0.6606], ["O", 0.2323, 0.019, 0.9062], ["Y", 0.1086, 0.8198, 0.7225], ["Mg", 0.9896, 0.6647, 0.6568], ["O", 0.5736, 0.8636, 0.75], ["O", 0.3299, 0.5217, 0.7015], ["O", 0.1813, 0.6957, 0.8454], ["O", 0.8427, 0.1669, 0.6411], ["O", 0.8824, 0.7338, 0.7368], ["O", 0.3483, 0.0585, 0.8415], ["Y", 0.6777, 0.04, 0.7817], ["O", 0.347, 0.1641, 0.96], ["O", 0.6937, 0.3621, 0.929], ["O", 0.2385, 0.4027, 0.7607]]}, "definitions": "The barrier for holes is the channel's valence edge less the insulator's, and that for electrons is the insulator's conduction edge less the channel's. By our own rule, the glass's valence edge passes over one filled level for every 20 anions, which in oxides usually puts it 0.2 to 0.7 eV under the highest, and with nitrogen can put it further. Its conduction edge passes over up to as many empty levels that are spread over fewer than ten atoms.", "run_times": ["r²SCAN and HSE06 on the channel's crystal (4 atoms): 11 s on 16 vCPUs (Intel Xeon).", "melt, quench and vibrations of the glass with PET-MAD, 6 runs (101 atoms): 1,499 to 1,722 s each on 4 vCPUs (AMD EPYC).", "r²SCAN relaxation of the glass in the DFT code, 6 runs (101 atoms): 136 to 743 s each on 16 vCPUs (AMD EPYC, Intel Xeon).", "levels of the glass in the DFT code, once with HSE06 and twice with dielectric-dependent PBE0, 6 runs (101 atoms): 193 to 607 s each on 16 vCPUs (AMD EPYC, Intel Xeon).", "melt and quench of the insulator on the channel with PET-MAD, 10 runs (285 atoms): 674 to 2,874 s each on 16 vCPUs (AMD EPYC, Intel Xeon).", "r²SCAN relaxation of the stack in the DFT code, 10 runs (375 atoms): 309 to 876 s each on 16 vCPUs (AMD EPYC, Intel Xeon)."]}